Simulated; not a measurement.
{"formula": "Sr2Pd2GaAl", "space_group": "Ibam", "property": "Bader charges", "method": {"name": "r²SCAN, with Bader's analysis of the density", "program": "our DFT code", "known_error": "In our tests on over 100 crystals, our DFT code's and VASP's mean charges of an element differed by 0.01 e in the median, and by about 0.3 e at most, in perchlorates, where our DFT code's match a calculation with all the electrons."}, "notes": ["A Bader charge is not an oxidation state: in a salt it's usually smaller, and in an alloy it also counts how the atoms share the space.", "Our own script averages the atoms' charges, and gives any maximum of the density on a bond between two like atoms of a non-metal or metalloid to those atoms.", "Electrons between the atoms, as in an electride, count as an atom's unless the density has a maximum there."], "values": {"mean_charges_e": {"Sr": 1.29, "Pd": -2.04, "Ga": 0.1, "Al": 1.4}, "mean_basin_volumes_Å3": {"Sr": 22.2, "Pd": 36.0, "Ga": 17.8, "Al": 10.6}}, "structure": {"cell": {"a": 6.252, "b": 14.788, "c": 6.268}, "sites": [["Sr", "8j", 0.2447, 0.1677, 0], ["Pd", "8j", 0.2439, 0.4122, 0], ["Ga", "4a", 0, 0, 0.25], ["Al", "4b", 0.5, 0, 0.25]], "relaxed_in": "r²SCAN", "starting_structure": "a calculated one from the Alexandria database"}, "ground_state": {"method": "r²SCAN", "program": "our DFT code", "energy_above_hull_meV_per_atom": 72, "magnetic_order": "none"}, "run_times": {"this_property": ["Our DFT code, r²SCAN single point with Bader charges (12 atoms, 320 k-points): 14 s on 16 vCPUs (AMD EPYC)."]}}